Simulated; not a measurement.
{"formula": "AgIO3", "space_group": "Pbca", "property": "relaxed structure and formation energy", "method": {"name": "r²SCAN+rVV10", "program": "our DFT code", "known_error": "On layered crystals in our tests, it missed measured formation enthalpies by 0.08 eV per atom and volumes by 1.9% on average. Its competing phases and elements may have used any of our builds. Put on one zero, their energies agreed within 0.13 meV per atom in nine of ten, but about one magnetic run in fifty ended in another state."}, "notes": ["The values with spin–orbit coupling rest on a further run, with no atom moved. All the others leave it out. In our tests on six compounds, our DFT code and VASP differed by 0.01 eV per atom on average in the coupling's effect on the formation energy.", "The hull is built from a list of measured and predicted phases of these elements, in the same method. Most of those were relaxed by a learned potential and then loosely by DFT, which in a few left the potential's cell as it was.", "In our tests the cohesive energies of 22 transition metals missed by 0.4 eV per atom on average, and a compound carries its elements' errors in proportion.", "A label such as O1 counts that element's sites, in the structure's order.", "The formation energy is relative to fcc Ag, solid I₂ and O₂ molecules.", "r²SCAN+rVV10 puts Cu's and Ag's filled d levels too high, so such a compound's gap is typically 0.8 to 1.5 eV too narrow, and can close."], "structure": {"cell": {"a": 5.367, "b": 7.411, "c": 15.127}, "sites": [["Ag", "8c", 0.2398, 0.1542, 0.2109], ["I", "8c", 0.2243, 0.5969, 0.9189], ["O", "8c", 0.0134, 0.7099, 0.4137], ["O", "8c", 0.0164, 0.5777, 0.0878], ["O", "8c", 0.1718, 0.0968, 0.8037]], "relaxed_in": "r²SCAN+rVV10", "before_relaxation": {"source": "a measured one from the Crystallography Open Database", "space_group": "Pca2_1", "cell": {"a": 15.17, "b": 7.265, "c": 5.786}, "sites": [["Ag", "4a", 0.2038, 0.1077, 0], ["Ag", "4a", 0.2064, 0.6296, 0.0068], ["I", "4a", 0.0885, 0.3691, 0.3969], ["I", "4a", 0.0898, 0.8647, 0.4787], ["O", "4a", 0.0641, 0.176, 0.209], ["O", "4a", 0.0648, 0.558, 0.209], ["O", "4a", 0.1084, 0.06, 0.679], ["O", "4a", 0.1186, 0.671, 0.671], ["O", "4a", 0.1943, 0.873, 0.331], ["O", "4a", 0.2069, 0.365, 0.355]]}}, "values": {"formation_energy_eV_per_atom": -0.367, "energy_above_hull_meV_per_atom": 0, "cohesive_energy_eV_per_atom": 3.0, "band_gap_eV": 2.68, "gap_is_direct": false, "least_direct_gap_eV": 2.7, "density_g_per_cm3": 6.24, "volume_Å3_per_atom": 15.04, "magnetic_order": "none", "formation_energy_with_spin_orbit_eV_per_atom": -0.353, "band_gap_with_spin_orbit_eV": 2.62, "least_direct_gap_with_spin_orbit_eV": 2.66, "dimensions_of_bonding": 2, "is_polar": false, "nearest_neighbours_Å": {"I–O": 1.83, "Ag–O": 2.34}, "neighbours": {"Ag": "6 O (4 at 2.34 to 2.38 and 2 at 2.90 to 2.97 Å) and 2 Ag at 2.93 Å [2 more O at 3.37 to 3.39 Å]", "I": "3 O at 1.83 Å [IO₃ trigonal pyramid]", "O1": "1 I at 1.83 Å and 1 Ag at 2.36 Å (I–O–Ag 122°)", "O2": "1 I at 1.83 Å and 1 Ag at 2.34 Å (I–O–Ag 127°)", "O3": "1 I at 1.83 Å and 4 Ag (2 at 2.35 to 2.38 and 2 at 2.90 to 2.97 Å)"}, "lowest_mixture_of_other_formulas": [{"formula": "AgI3O8", "space_group": "Pnc2", "share_of_atoms": 0.654, "formation_energy_eV_per_atom": -0.319, "structure_is_from": "the Materials Project"}, {"formula": "Ag5IO6", "space_group": "R-3c", "share_of_atoms": 0.327, "formation_energy_eV_per_atom": -0.307, "structure_is_from": "the Materials Project"}, {"formula": "AgI", "space_group": "P6_3mc", "share_of_atoms": 0.018, "formation_energy_eV_per_atom": -0.269, "structure_is_from": "the Materials Project"}], "energy_above_that_mixture_meV_per_atom": -53}, "measured": ["The calculation began from the structure of COD 1509389 (Masse and Guitel, Journal of Solid State Chemistry, 1980, doi:10.1016/0022-4596(80)90564-2).", "Measured on AgIO3 (Pca21): band gap 3.4 eV (approximate value).", "Measured on AgIO3 (orthorhombic, Pca21): density 5.89 g/cm³.", "Measured on AgIO3 (Pca21): formation enthalpy -41.7 kcal/mol (298 K).", "Measured on AgIO3 (Pca21): formation enthalpy -42.02 kcal/mol (298 K).", "Measured on AgIO3 (Pca21): formation enthalpy -40.9 kcal/mol (298 K).", "Measured on AgIO3 (Pca21): volume 15.94 Å³/atom (diffraction)."], "notes_on_the_results": {"notes": ["DFT reaches this structure both by itself and after a learned potential has taken the relaxation's first steps. No distortion of lower symmetry was looked for, except any that an order of spins or orbitals brings, so the crystal may be unstable against one.", "Its volume ends 6% smaller than in the measured structure from which it began. The calculation leaves out thermal and zero-point expansion.", "The crystal's relaxation began in space group Pca2_1 with 40 atoms in the primitive cell, and ended within 0.03 Å of the higher symmetry of space group Pbca.", "Through its 6 O, Ag shares edges with 4 Ag, and corners with 4 Ag (Ag–O–Ag 125 to 127°) and 6 I. Through its 3 O, I shares corners with 6 Ag.", "The strongest bonds, judged by their lengths, form layers, and the shortest contact between those is I–O at 2.79 Å.", "Another structure of this formula, one from the Materials Project in space group Pbca too, lies 2 meV per atom below the crystal, which counts as a tie, and its volume is about 3% smaller.", "No moments survive from a start with parallel spins.", "The band gap is indirect, from a point near k = (0, 0.27, 0) to Γ. At their nearest, the two edges' k-points lie 0.23 Å⁻¹ apart. The least direct gap lies at Γ. Here k is in the reciprocal axes of the conventional cell."]}, "run_times": {"relaxation_and_ground_state": ["The learned potential PET-MAD, first guess at the structure, which DFT may not use (40 atoms): 20 s on 4 vCPUs (Intel Xeon).", "Our DFT code, r²SCAN+rVV10 single point, 2 runs (40 atoms): 51 s (12 k-points) and 60 s (18 k-points, spin-polarised) on 4 vCPUs (Intel Xeon).", "Our DFT code, r²SCAN+rVV10 single point (40 atoms, 18 k-points, spin-polarised): 29 s on 16 vCPUs (AMD EPYC).", "Our DFT code, r²SCAN+rVV10 relaxation (40 atoms, 18 k-points, 10 steps): 6 s on one H100 GPU.", "Our DFT code, r²SCAN+rVV10 relaxation, 3 runs (40 atoms): from 54 s (18 k-points, 2 steps) to 2.0 min (12 k-points, 9 steps) on 4 vCPUs (Intel Xeon 6975P-C), summing to 4.2 min.", "Our DFT code, r²SCAN+rVV10 relaxation (40 atoms, 64 k-points, 2 steps): 75 s on 16 vCPUs (Intel Xeon).", "Our DFT code, r²SCAN+rVV10 single point with band energies, 2 runs (40 atoms, 18 k-points): 48 s (bands at 11 k-points) and 1.8 min (bands at 49 k-points) on 4 vCPUs (AMD EPYC 9R45).", "Our DFT code, r²SCAN+rVV10+SOC single point with band energies (40 atoms, 12 k-points, bands at 13 k-points): 71 s on 16 vCPUs (Intel Xeon).", "Together these used 82 vCPU-minutes and 6 s of an H100."]}}